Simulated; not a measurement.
{"formula": "CaCdF4", "space_group": "P4/mmm", "property": "Bader charges", "method": {"name": "r²SCAN, with Bader's analysis of the density", "program": "our DFT code", "known_error": "In our tests on over 100 crystals, our DFT code's and VASP's mean charges of an element differed by 0.01 e in the median, and by about 0.3 e at most, in perchlorates, where our DFT code's match a calculation with all the electrons."}, "notes": ["A Bader charge is not an oxidation state: in a salt it's usually smaller, and in an alloy it also counts how the atoms share the space.", "Our own script averages the atoms' charges, and gives any maximum of the density on a bond between two like atoms of a non-metal or metalloid to those atoms.", "The remaining notes are on the crystal's structure and ground state.", "The gap of a halide in r²SCAN is typically 25 to 35% too narrow, by our tests."], "structure": {"cell": {"a": 3.829, "c": 5.415}, "sites": [["Ca", "1a", 0, 0, 0], ["Cd", "1d", 0.5, 0.5, 0.5], ["F", "4i", 0, 0.5, 0.2507]], "relaxed_in": "r²SCAN", "starting_structure": "a calculated one from the Alexandria database"}, "values": {"mean_charges_e": {"Ca": 1.69, "Cd": 1.53, "F": -0.81}, "mean_basin_volumes_Å3": {"Ca": 11.2, "Cd": 13.8, "F": 13.6}}, "ground_state": {"method": "r²SCAN", "program": "our DFT code", "energy_above_hull_meV_per_atom": 2, "magnetic_order": "none"}, "run_times": {"this_property": ["Our DFT code, r²SCAN single point with Bader charges (6 atoms, 490 k-points): 10 s on 4 vCPUs (Intel Xeon)."]}}